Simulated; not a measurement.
{"formula": "(C8H14N2)Cl2", "space_group": "P-1", "property": "band gap under pressure", "method": {"name": "r²SCAN+rVV10, from cells of slightly less and more volume with the shape and atoms relaxed, at 0 K", "program": "dft", "known_error": "In our tests of r²SCAN on nine mostly stiff crystals without moments, the gap's dE/d ln V was on average 1.0 eV from the measured one and its dE/dP 7 meV per GPa, though a soft crystal's error per GPa can be many times that."}, "notes": ["Its molecules, chains or layers are only weakly bound to one another, so the modulus, and any slope per GPa, is rough.", "The remaining notes are on the crystal's structure and ground state.", "In a crystal of molecules, the gap in r²SCAN+rVV10 was typically 35 to 45% narrower than by G₀W₀ in our tests."], "values": {"gap_slope_with_pressure_meV_per_GPa": -149, "gap_slope_with_log_volume_eV": 1.92, "least_direct_gap_slope_with_log_volume_eV": 2.14, "hydrostatic_bulk_modulus_GPa": 12.9}, "structure": {"cell": {"a": 4.233, "b": 5.735, "c": 10.189, "alpha": 101.61, "beta": 99.43, "gamma": 95.65}, "sites": [["C", "2i", 0.0579, 0.2428, 0.0627], ["C", "2i", 0.1115, 0.9182, 0.8792], ["C", "2i", 0.1682, 0.1615, 0.9428], ["C", "2i", 0.237, 0.8329, 0.751], ["H", "2i", 0.0925, 0.7801, 0.5398], ["H", "2i", 0.1056, 0.4318, 0.113], ["H", "2i", 0.1222, 0.0332, 0.3727], ["H", "2i", 0.1878, 0.3336, 0.3847], ["H", "2i", 0.302, 0.2866, 0.898], ["H", "2i", 0.3132, 0.6555, 0.7454], ["H", "2i", 0.4378, 0.9612, 0.744], ["N", "2i", 0.0136, 0.1878, 0.3742], ["Cl", "2i", 0.3562, 0.7061, 0.3768]], "relaxed_in": "r²SCAN+rVV10", "starting_structure": "a measured one from the Crystallography Open Database"}, "ground_state": {"method": "r²SCAN+rVV10", "program": "dft", "energy_above_hull_meV_per_atom": 112, "band_gap_eV": 4.17, "magnetic_order": "none"}, "notes_on_the_results": {"notes": ["With 2% less and more volume (steps of 0.02 in ln V), and the shape and atoms relaxed, the pressure changes by +0.29 and −0.23 GPa, which is a bulk modulus of 12.9 GPa. Each 1% of volume changes a by 0.62%, b by 0.32% and c by −0.06%, and the angles too.", "The r²SCAN+rVV10 gap changes by −40 meV when squeezed and by +37 meV when stretched, so dE/d ln V is 1.92 eV and dE/dP is −149.1 meV per GPa.", "The least direct gap changes by −42 meV when squeezed and by +44 meV when stretched, so its dE/d ln V is 2.14 eV and its dE/dP is −166.7 meV per GPa."]}, "run_times": {"this_property": ["r²SCAN+rVV10 relaxation in a fixed cell, 11 runs (26 atoms, 162 k-points): from 9 s (1 step) to 39 s (5 steps) on 16 vCPUs, summing to 3.6 min.", "r²SCAN+rVV10 single point with band energies, 3 runs (26 atoms, 40 k-points): from 4 s (bands at 111 k-points) to 7 s (bands at 72 k-points) on 16 vCPUs (AMD EPYC), summing to 15 s.", "Together these used 62 vCPU-minutes."]}}